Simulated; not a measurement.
{"formula": "TlGeI3", "space_group": "Pnma", "property": "large polarons", "method": {"name": "r²SCAN+rVV10, by Fröhlich's model and Feynman's solution of it, from the band masses, the Born charges and the vibrations at Γ, with the response to a field in r²SCAN", "program": "dft", "known_error": "In our tests on six simple semiconductors and halides, the electrons' coupling lay within 20% of the value that follows from measurements in five (listed by Devreese, arXiv:cond-mat/0004497) and was half of it in CuCl (whose measured phonon we took from memory), and holes, edges of d or f bands and compounds of Pb, Bi or Po weren't tested."}, "notes": ["Spin–orbit coupling is left out. Where an edge is made of the levels of Tl or I, other than s levels, it can change that carrier's mass severalfold, and the other values change with the mass.", "Masses are in electron masses, at the polar phonons' energy from each band edge, and α is the Fröhlich coupling. The model leaves out short-range forces, which can trap a carrier whatever its α.", "Here k is in the reciprocal vectors of the cell that is given.", "The remaining notes are on the crystal's structure and ground state.", "Without spin–orbit coupling, the gap in r²SCAN+rVV10 of a halide of Tl or Pb is typically about 10% too narrow.", "With spin–orbit coupling a gap in r²SCAN+rVV10 is usually too narrow, so it needn't be nearer the real one than the gap without."], "caution": "Some of these results are doubtful; see the notes after them.", "values": {"electron_frohlich_coupling": 2.21, "electron_polaron_binding_meV": 31, "electron_polaron_mass_m_e": 0.57, "hole_frohlich_coupling": 2.85, "hole_polaron_binding_meV": 41, "hole_polaron_mass_m_e": 1.1, "mean_longitudinal_polar_phonon_meV": 14}, "structure": {"cell": {"a": 10.13, "b": 4.364, "c": 16.224}, "sites": [["Tl", "4c", 0.0629, 0.25, 0.172], ["Ge", "4c", 0.3375, 0.25, 0.9406], ["I", "4c", 0.2083, 0.25, 0.7853], ["I", "4c", 0.3364, 0.25, 0.5082], ["I", "4c", 0.4788, 0.25, 0.114]], "relaxed_in": "r²SCAN+rVV10", "starting_structure": "a calculated one from the Materials Project"}, "ground_state": {"method": "r²SCAN+rVV10", "program": "dft", "energy_above_hull_meV_per_atom": 0, "magnetic_order": "none"}, "notes_on_the_results": {"notes": ["ε∞ is 7.28 and ε₀ is 43.8, and 1/ε∞ − 1/ε₀, as a mean over directions, is 0.112. The longitudinal polar modes that screen most lie between 8 and 21 meV.", "Electrons, at a point near k = (0.48, 0, 0): the conductivity mass is 0.34, and α uses ⟨√m⟩² = 0.37, over 2 bands. Summed over the polar modes, α is 2.21, and with a mean phonon of 14 meV the length √(ħ/2mω) is 27.4 Å. The polaron is bound by 30.8 meV, and its mass is 0.57. With the band's anisotropy, the coupling is taken to add to the polaron's mass as α = 2.54 would in a round band. The bands' mixing, which is left out, would make the polaron heavier. By direction and band, the masses run from about 0.18 to 0.89 or more, so one mass stands for them only roughly.", "Holes, at a point near k = (0, 0.17, 0): the conductivity mass is 0.62, and α uses ⟨√m⟩² = 0.63. Summed over the polar modes, α is 2.85, and with a mean phonon of 14 meV the length √(ħ/2mω) is 21.0 Å. The polaron is bound by 40.8 meV, and its mass is 1.1. Another valley at a point near k = (0.36, 0, 0), 0.06 eV further from the gap, is left out.", "The lowest vibration at Γ, at 15 cm⁻¹, is too near zero to tell whether the crystal would distort.", "The remaining notes are on the crystal's structure and ground state.", "Only estimates put some other structures of this formula higher, so one may still be lower. They rest partly on a stored DFT result in the DFT code's r²SCAN, shifted by a fit to the scale of the DFT code's r²SCAN+rVV10, and partly on a structure that a learned potential relaxed, and DFT didn't.", "The ground state's band edges weren't searched for again with spin–orbit coupling, so its gap with that may be too wide."]}, "run_times": {"this_property": ["r²SCAN+rVV10 finite-difference Γ-point phonons with their ground state (20 atoms, 30 k-points): 3.5 min on 16 vCPUs (AMD EPYC).", "r²SCAN DFPT permittivity and Born charges with their ground state (20 atoms, 30 k-points, further k-points of its own for the field's response): 69 s on 16 vCPUs (AMD EPYC).", "r²SCAN+rVV10 single point with band energies, 4 runs (20 atoms, 16 k-points): from 10 s (bands at 7 k-points) to 40 s (bands at 99 k-points) on 16 vCPUs, summing to 99 s.", "r²SCAN+rVV10 single point with band energies, 3 runs (20 atoms, 16 k-points, bands at 1 k-point): 16 to 20 s each on 4 vCPUs (Intel Xeon), summing to 55 s.", "Together these used 1.7 vCPU-hours."]}}